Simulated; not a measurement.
{"property": "binding of a point defect to a dislocation", "host": "GaN", "host_structure": "wurtzite", "dislocation": "threading edge (a-type) dislocation", "burgers_vector": "1/3⟨11-20⟩, 3.18 Å long", "line": "[0001]", "glide_plane": "{1-100}", "form": "5/7 ring (rings as seen along the line)", "defect": "Y in place of Ga", "series": ["Substitutes for Ga, and its vacancy, at the threading edge (a-type) dislocation (5/7 ring) in GaN, by defect", "Y in place of Ga at the dislocations of GaN, by dislocation"], "definition": "The defect's energy in the perfect crystal less that at its best place found at the core, each over the same cell without it, so that a positive value means attraction. The defect is defined by the atoms added and removed, and may take any shape. The main value has the Fermi level 51% of the way up each method's own gap, which is about as near to the middle as the clean cores stay neutral in HSE06, and on each side the charge that HSE06 makes stable there, among those found. The cores' own bands keep their filling.", "cell": "A periodic cell of 680 atoms, 10.4 Å long along the line, has two straight dislocations of opposite sign. Each lies 17 Å from the nearest other, and the cell was strained to cancel its mean stress, except along the line. One dislocation takes the defect.", "method": "Plane-wave PAW DFT in our DFT code, at 0 K, with no vibrations or spin–orbit coupling. Every run has a cutoff of 330 eV (the middle of its fade, and below the program's default for many elements) and Gaussian smearing of 0.01 eV. r²SCAN relaxed the structures, at its own lattice. The values in HSE06 and a dielectric-dependent r²SCAN hybrid (18.4% exact exchange, which is 1/ε∞ in r²SCAN) are single points on those. Each supercell's energy follows our DFT code's search for lower electronic states, magnetic ones included. The reference is a perfect supercell of 672 atoms with the same length along the line. Forces are under 0.02 eV/Å, at the k-point (¼, ¼, ¼). Charged cells have Kumagai and Oba's correction, with r²SCAN's static permittivity (a mean of 9.9), and the two cells are aligned by the potential at the atoms farthest from the cores. A charge counts only where our own test finds its carriers bound to the defect, and not spread through the cell or along a core. A carrier that only a hybrid's own relaxation would trap is missed.", "search": "At the core the learned potential PET-MAD made 62 relaxations, from unlike sites and from random leaps. At each charge of the main search another learned potential relaxed 42 starts. DFT relaxed 17 structures: the lowest of those and some sites picked for their strain or bonding, and at other charges its own lowest and some with a bond opened. The perfect crystal was searched likewise, with 3 in DFT.", "known_errors": "This kind of calculation missed its small check against measurements. In Si, r²SCAN binds neutral O 44% and neutral B 90% more strongly than measured, and neutral Au 53% more weakly, though measurements average over sites. A weaker check of sites, mostly against images of nitride alloys, passed with 9 of 10: in eight cases in GaN, AlN and diamond (four from one experiment) r²SCAN puts the solute on the observed side of the core, as its size alone would, and in GaN it picks the dislocation that gathers more Al, but not the one that gathers more Mg. Binding energies in other hosts, and the charge levels, are unchecked. In 15 repeats, a cell with 1.8 times the atoms changed r²SCAN's binding by 0.025 eV (3%) on average, and by up to 0.08 eV (20%) for a charged dopant in GaAs. In 5, a longer line changed it by 0.016 eV (1%) on average. In 29 random cases, two searches from different seeds, one twice as wide and neither with exchanges of atoms, gave main values within 0.05 eV in 25. For a vacancy and an interstitial in SiC they differed by 0.6 and 0.7 eV (19 and 66%). In 6 cases the energy at some charge differed by over 0.1 eV, so the other charges and the levels are less sure. On 67 bindings in 14 semiconductors, r²SCAN in VASP differed by 0.024 eV (2%) on average, and at most by 0.18 eV (43%), for Cu in InP. That leaves out five in which VASP ended in another spin state, and those in which it gave no value. In 58 tests of r²SCAN, PBEsol and RPBE on small cells, these settings gave forces within 0.5% of those at 600 eV with the default cores.", "charge": {"at_the_core": 0, "in_the_perfect_crystal": 0}, "binding_energy_eV": {"r²SCAN": 1.83, "HSE06": 1.82, "dielectric-dependent r²SCAN hybrid": 1.94}, "agreement": "All find attraction. They span 0.12 eV, or 6% of their mean size.", "by_charge": {"+2": {"r²SCAN at the core": "changes the other dislocation's bonds, probably by passing carriers to it", "r²SCAN in the perfect crystal": "leaves holes in a band"}, "0": {"r²SCAN at the core": "4 N at 2.23–2.28 Å, 0.0 μB", "r²SCAN in the perfect crystal": "4 N at 2.18–2.21 Å, 0.0 μB", "binding_eV": {"r²SCAN": 1.83, "HSE06": 1.82}}, "−1": {"r²SCAN at the core": "4 N at 2.26–2.30 Å, 1.0 μB", "r²SCAN in the perfect crystal": "not calculated"}, "−2": {"r²SCAN at the core": "4 N at 2.27–2.30 Å, 0.0 μB", "r²SCAN in the perfect crystal": "leaves electrons in a band"}}, "charge_levels": {"about": "Transitions between the charges that count, in eV above the perfect crystal's valence edge, so with no shallow, hydrogen-like ones. HSE06 has only the charges that r²SCAN makes stable in or near its gap, at the core or in the crystal. The core's are given only within the window in which the clean core stays neutral, as judged by the clean array's bands and by opening a bond to trap two carriers, with like trials of one.", "r²SCAN": {"crystal's_gap": 2.37, "in_the_perfect_crystal": "none found", "window": [1.14, 1.99], "at_the_core": {"0/−1": 1.6}, "binding_eV_with_the_Fermi_level_at_the_window's_ends": [1.83, 2.22]}, "HSE06": {"crystal's_gap": 3.21, "in_the_perfect_crystal": "none found", "window": [1.6, 2.8], "at_the_core": {"0/−1": 2.34, "−1/−2": 2.71}, "binding_eV_with_the_Fermi_level_at_the_window's_ends": [1.82, 2.37]}}, "by_place": {"about": "r²SCAN's binding at each unlike place that it relaxed, with the charge 0 there and in the perfect crystal.", "columns": ["x from the core's middle (Å)", "y", "the clean site's volume (% over the crystal's)", "nearest atoms", "binding (eV)"], "rows": [[0.1, 3.6, 14.3, "4 N at 2.23–2.28 Å", 1.83], [-1.7, 3.0, 10.7, "4 N at 2.20–2.30 Å", 1.69], [-2.1, 1.2, 4.9, "4 N at 2.15–2.25 Å", 0.95], [-0.7, 0.1, 12.8, "3 N at 2.02–2.23 Å", 0.11], [-13.5, 0.7, 0.1, "4 N at 2.17–2.21 Å", 0.0, "between the dislocations"], [0.1, -4.7, -6.9, "4 N at 2.12–2.16 Å", -1.07]]}, "structures_in_r²SCAN": {"about": "Of the main states. Atoms are given in Å from the guest, with z along the line, and at the core y normal to {1-100}. The crystal's nearest neighbours are 1.95 Å apart. A Löwdin charge depends on its basis, and suits only a comparison of the two places.", "clean_core": {"period_ang": 5.18, "in_5.18_ang_of_line": {"rings_of_3_4_5_or_7_atoms": {"4": 1, "5": 2, "7": 2}, "atoms_without_their_four_usual_neighbours": {"Ga bonded to 1 Ga and 3 N": 2, "N bonded to 3 Ga and 1 N": 2}}, "shortest_and_longest_bonds_ang": {"Ga–N": [1.87, 2.1], "Ga–Ga": [2.23, 2.23], "N–N": [1.57, 1.57]}, "least_and_greatest_bond_angle_deg": [81, 135]}, "at_the_core": {"ang_from_the_core's_middle": 3.6, "side": "away from the extra half-plane (stretched)", "clean_site's_Voronoi_volume_percent_over_the_crystal's": 14.3, "clean_site's_neighbours": {"N": 4}, "electron's_potential_energy_at_the_clean_site_over_the_far_atoms'_eV": -0.39, "nearest_atoms": "4 N at 2.23–2.28 Å", "ang_off_its_site": 0.23, "host_atoms_that_moved_over_0.3_bonds": 0, "Lowdin_charge_e": 1.19, "moment_added_to_the_cell_muB": 0.0, "atoms": ["Y 0.00 0.00 0.00", "N 0.00 2.18 -0.48", "N 0.00 0.08 2.26", "N 2.12 -0.67 -0.51", "N -2.11 -0.70 -0.51", "N 0.00 0.09 -2.94", "Ga 0.00 2.05 -2.44", "Ga 2.02 -0.65 -2.44", "Ga -2.02 -0.67 -2.44", "Ga 2.30 -2.46 0.18", "Ga -2.30 -2.48 0.18", "Ga 0.00 1.98 2.79", "Ga -1.70 2.98 0.17", "Ga 1.89 -0.62 2.80", "Ga -1.89 -0.64 2.80", "Ga 1.71 2.98 0.17"]}, "in_the_perfect_crystal": {"nearest_atoms": "4 N at 2.18–2.21 Å", "ang_off_its_site": 0.07, "host_atoms_that_moved_over_0.3_bonds": 0, "Lowdin_charge_e": 1.07, "moment_added_to_the_cell_muB": 0.0, "relaxation_volume_from_the_cell's_pressure_ang3": 11.4, "atoms": ["Y 0.00 0.00 0.00", "N 1.81 -1.04 -0.64", "N -1.81 -1.04 -0.64", "N 0.00 2.09 -0.64", "N 0.00 0.00 2.21", "N 0.00 0.00 -3.08", "Ga -1.65 -0.95 -2.56", "Ga 1.65 -0.95 -2.56", "Ga 0.00 1.91 -2.56", "Ga 3.26 -0.02 0.07", "Ga -3.26 -0.02 0.07", "Ga 1.64 -2.81 0.07", "Ga -1.61 2.83 0.07", "Ga 1.61 2.83 0.07", "Ga -1.65 -2.81 0.07", "Ga 0.00 1.86 2.72", "Ga -1.61 -0.93 2.72", "Ga 1.61 -0.93 2.72"]}}, "run_times": ["r²SCAN relaxation of the host alone in the dipole's cell, with a search for lower electronic states, in our DFT code (680 atoms): 716 s on 32 vCPUs (AMD EPYC).", "a search of a defect's sites and shapes, with the learned potential PET-MAD, 2 runs (672 to 680 atoms): 220 to 317 s each on 16 vCPUs (AMD EPYC).", "r²SCAN relaxation of the defect in the dipole's cell, with a search for lower electronic states, in our DFT code, 17 runs (680 atoms): 47 to 419 s each on one H100.", "relaxations with a learned potential, and not DFT, 7 runs (672 to 680 atoms): 5 to 11 s each on one shared H100.", "r²SCAN relaxation of the host after the guest has left, in the dipole's cell, with a search for lower electronic states, in our DFT code, 2 runs (680 atoms): 65 to 73 s each on one H100.", "HSE06 single point of the defect in the dipole's cell, with a search for lower electronic states, in our DFT code, 3 runs (680 atoms): 87 to 89 s each on one H100.", "HSE06 single point of the host alone in the dipole's cell, with a search for lower electronic states, in our DFT code (680 atoms): 82 s on one H200.", "r²SCAN relaxation of carriers that the clean core traps, in the dipole's cell, with a search for lower electronic states, in our DFT code, 8 runs (680 atoms): 849 to 7,930 s each on 32 vCPUs (AMD EPYC, Intel Xeon).", "HSE06 single point of carriers that the clean core traps, in the dipole's cell, with a search for lower electronic states, in our DFT code (680 atoms): 81 s on one H200.", "HSE06 single point of carriers that the clean core traps, in the dipole's cell, with a search for lower electronic states, in our DFT code, which lacked memory, which ended unfinished, 2 runs: 1,115 to 1,373 s each on 60 vCPUs (Intel Xeon).", "HSE06 single point of carriers that the clean core traps, in the dipole's cell, with a search for lower electronic states, in our DFT code (680 atoms): 106 s on one H100.", "HSE06 single point of carriers that the clean core traps, in the dipole's cell, with a search for lower electronic states, in our DFT code (680 atoms): 3,462 s on 32 vCPUs (Intel Xeon).", "dielectric-dependent r²SCAN hybrid single point of the defect in the dipole's cell, with a search for lower electronic states, in our DFT code (680 atoms): 112 s on one H100.", "dielectric-dependent r²SCAN hybrid single point of the host alone in the dipole's cell, with a search for lower electronic states, in our DFT code (680 atoms): 101 s on one H200.", "r²SCAN relaxation of the host alone in the perfect supercell, with a search for lower electronic states, in our DFT code (672 atoms): 531 s on 32 vCPUs (AMD EPYC).", "r²SCAN relaxation of the defect in the perfect supercell, with a search for lower electronic states, in our DFT code, 3 runs (672 atoms): 46 to 56 s each on one H100.", "HSE06 single point of the defect in the perfect supercell, with a search for lower electronic states, in our DFT code (672 atoms): 81 s on one H100.", "HSE06 single point of the host alone in the perfect supercell, with a search for lower electronic states, in our DFT code (672 atoms): 81 s on one H100.", "dielectric-dependent r²SCAN hybrid single point of the defect in the perfect supercell, with a search for lower electronic states, in our DFT code (672 atoms): 105 s on one H100.", "dielectric-dependent r²SCAN hybrid single point of the host alone in the perfect supercell, with a search for lower electronic states, in our DFT code (672 atoms): 99 s on one H200."]}